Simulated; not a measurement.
{"subject": "Diffusion of Al along the Σ3 (111)[1-10] symmetric tilt boundary of W (bcc)", "series": ["Solutes and the host's own atoms diffusing along the Σ3 (111)[1-10] symmetric tilt boundary of W (bcc), in which the moving element changes", "Diffusion of Al along grain boundaries of W (bcc), in which the boundary changes", "Diffusion of Al along the Σ3 (111)[1-10] symmetric tilt boundary of metals, in which the host changes"], "method": "Plane-wave PAW r²SCAN, at a cutoff of 330 eV, with no spin–orbit coupling, zero-point energy, tunnelling or entropy. The periodic cell has 120 sites and one defect, 9.0 Å from its images. Its size is fixed, as are the atoms at its second boundary, 14.1 Å away. The perfect crystal's cell has 128 sites, and meshes that are about as dense. A learned potential proposed the defect's forms and the hops between them, some of several atoms at once, within about 4.5 Å of the boundary. An optimiser of ours then relaxed on r²SCAN's forces the forms that might be lowest, and the forms and saddles of the lowest routes, aiming at 0.03 eV/Å, on 6 k-points and with a Gaussian smearing of 0.25 eV. Those runs had no spin. It passed by those of the host's hops that the potential, corrected by the case's DFT results, put about 0.3 eV or more under their route's top. Hops in which atoms pass from site to site in a ring round the cell were left out. Each relaxed hop was traced from end to end, in steps that move no atom by more than about 1 Å, so a short one may have no points but its ends and its top. No frequencies were calculated. Each energy is a single point on 30 k-points, with a search for lower electronic states, extrapolated from a smearing of 0.15 eV. There the program solves a few k-points and interpolates to the rest, and the search's trials take a coarser mesh. The other methods are such single points on r²SCAN's deciding structures, on 30 k-points, scaled to their own volume of W: PBEsol (330 eV, lengths × 0.9952) and RPBE (330 eV, lengths × 1.0091). Lengths, charges and moments are r²SCAN's. A route is a chain of hops that carries Al on without end, at least partly along the named direction, and its migration barrier is its highest point over that defect's lowest form. A guest and its vacancy or extra atom travel together, within about half the cell's width, so routes on which they part are left out. Each activation energy counts from the lowest state in its own cell, so where the boundary binds the mover it can have a higher one than the crystal and still carry more. An activation energy adds the cost of forming that defect from the lowest state of Al in the same cell, with the host's atoms taken from or given to the perfect crystal.", "known_errors": "In random cases without a gap, a second search, twice as hard and on another potential, changed the easiest direction's value by 0.03 eV on average (2% of the mean value), and by over 0.1 eV in 4 of 32, and the other direction's by 0.02 eV on average (1% of the mean value), and by over 0.1 eV in 3 of 32. In tests, mostly of metals' grain boundaries, a new search in a cell of about twice the area changed the easiest direction's value by 0.15 eV on average (8% of the mean value), and by over 0.1 eV in 7 of 12, and the other direction's by 0.13 eV on average (6% of the mean value), and by over 0.1 eV in 3 of 11. One ordered boundary or interface at 0 K isn't a real one, which is more disordered and has many routes.", "lab_check": "This sort missed its lab check, of activation energies in metals. Differences between guests in one metal were off by 0.41 eV, or 148% of their measured size. Differences between metals' self-diffusion were off by 0.50 eV, or 54% of their measured size. Most guests' measurements are of the triple product, which includes segregation, and were compared with the route's top over the guest in the perfect crystal. The median of three of our higher-energy boundaries stood for a polycrystal. Each was taken in its easiest direction, though a real polycrystal needs the harder ones too.", "clean_boundary": {"method": "r²SCAN", "crystal": "bcc", "sigma": 3, "disorientation_deg": 60.0, "energy_J_m2": 2.584, "excess_volume_A": 0.36, "work_of_separation_J_m2": 5.09, "roomiest_hole_radius_A": 2.16, "roomiest_hole_radius_in_the_bulk_A": 1.77, "repeat_in_coincidence_cells": 1, "found_by": "A search of 3,312 trials on interatomic potentials, ranked by the learned PET-MAD, varied the grains' slide, the boundary's number of atoms and its repeat, at the crystal's composition. r²SCAN relaxed the lowest candidates, and this is the lowest of those that ended soundly, or the simplest that ties with it. Another form lies within 3% of its energy."}, "in_the_perfect_crystal": [{"defect": "Al on a site", "searched": {"PET-MAD": {"starts": 5, "forms": 1}, "r²SCAN": {"forms": 1}}, "forms": [{"form": "A", "Al": {"neighbours_A": {"W": [2.77, 2.77, 2.77, 2.77, 2.77, 2.77, 2.77, 2.77, 3.13, 3.13, 3.13, 3.13, 3.13, 3.13]}, "next_atom_beyond_those_A": 4.48, "Voronoi_volume_A3": 16.1, "from_the_nearest_W_site_A": 0.0, "Bader_charge_e": 1.59}, "over_the_lowest_form_eV": {"r²SCAN": 0.0}}], "lowest_form_over_the_lowest_state_of_Al_here_eV": {"r²SCAN": 0.0, "PBEsol": 0.0, "RPBE": 0.0}}, {"defect": "Al in place of W, with one W vacancy", "searched": {"PET-MAD": {"starts": 25, "forms": 6, "paths": 15}, "r²SCAN": {"forms": 2, "paths": 2, "further_tops_looked_at": 1}}, "forms": [{"form": "A", "Al": {"neighbours_A": {"W": [2.73, 2.73, 2.73, 2.8, 2.8, 2.8, 2.9, 3.03, 3.03, 3.03, 3.23, 3.23, 3.24]}, "next_atom_beyond_those_A": 4.32, "Voronoi_volume_A3": 17.9, "from_the_nearest_W_site_A": 0.16, "Bader_charge_e": 1.47}, "emptiest_W_site_before_it_was_emptied": {"neighbours_A": {"W": [2.74, 2.74, 2.74, 2.74, 2.74, 2.74, 2.74, 2.74, 3.17, 3.17, 3.17, 3.17, 3.17, 3.17]}, "next_atom_beyond_those_A": 4.48, "Voronoi_volume_A3": 15.9}, "nearest_atom_to_that_site_now_A": 2.58, "Al_to_that_A": 2.58, "over_the_lowest_form_eV": {"r²SCAN": 0.0}}, {"form": "B", "Al": {"neighbours_A": {"W": [2.76, 2.76, 2.76, 2.76, 2.77, 2.77, 2.77, 2.77, 3.12, 3.12, 3.12, 3.13, 3.14]}, "next_atom_beyond_those_A": 4.46, "Voronoi_volume_A3": 16.4, "from_the_nearest_W_site_A": 0.01, "Bader_charge_e": 1.46}, "emptiest_W_site_before_it_was_emptied": {"neighbours_A": {"W": [2.74, 2.74, 2.74, 2.74, 2.74, 2.74, 2.74, 2.74, 3.17, 3.17, 3.17, 3.17, 3.17, 3.17]}, "next_atom_beyond_those_A": 4.48, "Voronoi_volume_A3": 15.9}, "nearest_atom_to_that_site_now_A": 2.71, "Al_to_that_A": 3.16, "over_the_lowest_form_eV": {"r²SCAN": 0.46}}], "lowest_form_over_the_lowest_state_of_Al_here_eV": {"r²SCAN": 3.38, "PBEsol": 3.24, "RPBE": 3.02}, "main_hops": [{"hop": 1, "between_forms": ["A", "A"], "atoms_that_move_A": [["Al", 2.42]], "Al_at_the_top": {"neighbours_A": {"W": [2.66, 2.66, 2.66, 2.66, 2.66, 2.66]}, "next_atom_beyond_those_A": 3.41, "Voronoi_volume_A3": 19.5, "Bader_charge_e": 1.74}, "top_over_its_two_ends_eV": {"r²SCAN": [0.67, 0.67]}, "top_over_the_lowest_form_eV": {"r²SCAN": 0.67}}, {"hop": 2, "between_forms": ["A", "B"], "atoms_that_move_A": [["W", 2.69]], "W_at_the_top": {"neighbours_A": {"W": [2.65, 2.66, 2.68, 2.7, 2.7], "Al": [2.69]}, "next_atom_beyond_those_A": 3.28, "Voronoi_volume_A3": 19.5, "Bader_charge_e": -0.21}, "top_over_its_two_ends_eV": {"r²SCAN": [2.13, 1.67]}, "top_over_the_lowest_form_eV": {"r²SCAN": 2.13}}], "lowest_route_in_any_direction": {"hops_in_a_repeat": 5, "repeat_A": 2.74, "highest_hop": 2, "migration_barrier_eV": {"r²SCAN": 2.13, "PBEsol": 1.97, "RPBE": 1.9}}}, {"defect": "Al as an interstitial, or on a site beside an interstitial W atom", "not_calculated": "The learned potential put this defect's forms, and any routes that it found, over 1 eV above another's."}], "at_the_boundary": [{"defect": "Al on a site", "searched": {"PET-MAD": {"starts": 21, "forms": 5}, "r²SCAN": {"forms": 1}}, "forms": [{"form": "A", "Al": {"height_A": 1.36, "neighbours_A": {"W": [2.47, 2.54, 2.69, 2.69, 2.69, 2.94, 2.94, 2.94, 2.96, 2.96, 2.96]}, "next_atom_beyond_those_A": 4.22, "Voronoi_volume_A3": 15.7, "from_the_nearest_W_site_A": 0.12, "Bader_charge_e": 1.53}, "over_the_lowest_form_eV": {"r²SCAN": 0.0}}], "lowest_form_over_the_lowest_state_of_Al_here_eV": {"r²SCAN": 0.0, "PBEsol": 0.0, "RPBE": 0.0}}, {"defect": "Al in place of W, with one W vacancy", "searched": {"PET-MAD": {"starts": 86, "forms": 72, "paths": 143}, "r²SCAN": {"forms": 11, "paths": 5, "further_tops_looked_at": 5}}, "forms": [{"form": "A", "Al": {"height_A": 1.35, "neighbours_A": {"W": [2.47, 2.51, 2.71, 2.71, 2.73, 2.86, 2.88, 2.88, 2.96, 2.96, 3.0]}, "next_atom_beyond_those_A": 4.12, "Voronoi_volume_A3": 15.5, "from_the_nearest_W_site_A": 0.11, "Bader_charge_e": 1.48}, "emptiest_W_site_before_it_was_emptied": {"height_A": 1.24, "neighbours_A": {"W": [2.49, 2.62, 2.7, 2.7, 2.7, 2.87, 2.87, 2.87, 3.07, 3.07, 3.07]}, "next_atom_beyond_those_A": 4.15, "Voronoi_volume_A3": 16.0}, "nearest_atom_to_that_site_now_A": 2.09, "Al_to_that_A": 4.48, "host_atoms_well_off_their_sites": 1, "over_the_lowest_form_eV": {"r²SCAN": 0.0}}, {"form": "B", "Al": {"height_A": 1.84, "neighbours_A": {"W": [2.72, 2.72, 2.72, 2.8, 2.8, 2.81, 2.87, 3.11, 3.12, 3.13, 3.23, 3.23, 3.24]}, "next_atom_beyond_those_A": 3.84, "Voronoi_volume_A3": 17.6, "from_the_nearest_W_site_A": 0.16, "Bader_charge_e": 1.32}, "emptiest_W_site_before_it_was_emptied": {"height_A": 1.24, "neighbours_A": {"W": [2.49, 2.62, 2.7, 2.7, 2.7, 2.87, 2.87, 2.87, 3.07, 3.07, 3.07]}, "next_atom_beyond_those_A": 4.15, "Voronoi_volume_A3": 16.0}, "nearest_atom_to_that_site_now_A": 2.0, "Al_to_that_A": 5.21, "over_the_lowest_form_eV": {"r²SCAN": 0.74}}, {"form": "C", "Al": {"height_A": 1.39, "neighbours_A": {"W": [2.77, 2.77, 2.79, 2.99, 3.0, 3.02, 3.03, 3.16, 3.17, 3.29, 3.3, 3.45, 3.46, 3.46]}, "next_atom_beyond_those_A": 3.47, "Voronoi_volume_A3": 19.5, "from_the_nearest_W_site_A": 0.63, "Bader_charge_e": 1.3}, "emptiest_W_site_before_it_was_emptied": {"height_A": 2.0, "neighbours_A": {"W": [2.7, 2.7, 2.7, 2.74, 2.74, 2.74, 2.75, 3.19, 3.19, 3.19, 3.27, 3.27, 3.27]}, "next_atom_beyond_those_A": 4.0, "Voronoi_volume_A3": 17.4}, "nearest_atom_to_that_site_now_A": 1.7, "Al_to_that_A": 4.52, "host_atoms_well_off_their_sites": 3, "over_the_lowest_form_eV": {"r²SCAN": 0.91}}], "lowest_form_over_the_lowest_state_of_Al_here_eV": {"r²SCAN": 1.14, "PBEsol": 1.12, "RPBE": 1.07}, "main_hops": [{"hop": 1, "between_forms": ["C", "B"], "atoms_that_move_A": [["W", 1.57], ["W", 1.0], ["W", 0.97]], "W_at_the_top": {"height_A": 1.39, "neighbours_A": {"W": [2.68, 2.69, 2.7, 2.7, 2.71, 2.79, 2.99, 3.01, 3.38, 3.42, 3.43, 3.46]}, "next_atom_beyond_those_A": 4.11, "Voronoi_volume_A3": 18.4, "Bader_charge_e": 0.03}, "top_over_its_two_ends_eV": {"r²SCAN": [0.42, 0.59]}, "top_over_the_lowest_form_eV": {"r²SCAN": 1.33}}], "lowest_route_along_[1-10]": {"hops_in_a_repeat": 12, "repeat_A": {"[1-10]": 2.24, "[11-2]": 3.88}, "highest_hop": 1, "migration_barrier_eV": {"r²SCAN": 1.33, "PBEsol": 1.08, "RPBE": 1.04}}, "lowest_route_along_[11-2]": {"hops_in_a_repeat": 12, "repeat_A": {"[1-10]": 2.24, "[11-2]": 3.88}, "highest_hop": 1, "migration_barrier_eV": {"r²SCAN": 1.33, "PBEsol": 1.08, "RPBE": 1.04}}}, {"defect": "Al as an interstitial, or on a site beside an interstitial W atom", "searched": {"PET-MAD": {"starts": 98, "forms": 31, "paths": 894}, "r²SCAN": {"forms": 2, "paths": 1, "further_tops_looked_at": 3}}, "forms": [{"form": "A", "Al": {"height_A": 0.0, "neighbours_A": {"W": [2.34, 2.34, 2.66, 2.66, 2.66, 2.86, 2.86, 2.87, 2.87, 2.87, 2.87]}, "next_atom_beyond_those_A": 3.96, "Voronoi_volume_A3": 14.0, "from_the_nearest_W_site_A": 2.0, "Bader_charge_e": 1.68}, "over_the_lowest_form_eV": {"r²SCAN": 0.0}}, {"form": "B", "Al": {"height_A": 0.0, "neighbours_A": {"W": [2.68, 2.71, 2.71, 2.96, 2.96, 3.02, 3.02, 3.02, 3.02, 3.19, 3.19, 3.2, 3.2]}, "next_atom_beyond_those_A": 3.71, "Voronoi_volume_A3": 18.4, "from_the_nearest_W_site_A": 0.25, "Bader_charge_e": 1.47}, "W_atom_farthest_off_a_site": {"height_A": 0.0, "neighbours_A": {"W": [2.37, 2.37, 2.69, 2.7, 2.85, 2.85, 2.85, 2.85, 3.01, 3.01], "Al": [2.68]}, "next_atom_beyond_those_A": 3.84, "Voronoi_volume_A3": 14.5, "from_the_nearest_W_site_A": 2.0}, "Al_to_that_A": 2.68, "host_atoms_well_off_their_sites": 1, "over_the_lowest_form_eV": {"r²SCAN": 1.15}}], "lowest_form_over_the_lowest_state_of_Al_here_eV": {"r²SCAN": 0.11, "PBEsol": 0.16, "RPBE": 0.16}, "main_hops": [{"hop": 1, "between_forms": ["A", "B"], "atoms_that_move_A": [["Al", 2.47], ["W", 2.39]], "Al_at_the_top": {"height_A": 0.0, "neighbours_A": {"W": [2.51, 2.58, 2.58, 2.66, 2.67, 2.74, 2.74, 3.06, 3.06]}, "next_atom_beyond_those_A": 3.54, "Voronoi_volume_A3": 17.1, "Bader_charge_e": 1.83}, "top_over_its_two_ends_eV": {"r²SCAN": [2.16, 1.01]}, "top_over_the_lowest_form_eV": {"r²SCAN": 2.16}}], "lowest_route_along_[1-10]": {"hops_in_a_repeat": 2, "repeat_A": {"[1-10]": 2.24, "[11-2]": 3.88}, "highest_hop": 1, "migration_barrier_eV": {"r²SCAN": 2.16, "PBEsol": 2.05, "RPBE": 1.91}}, "lowest_route_along_[11-2]": {"hops_in_a_repeat": 2, "repeat_A": {"[1-10]": 2.24, "[11-2]": 3.88}, "highest_hop": 1, "migration_barrier_eV": {"r²SCAN": 2.16, "PBEsol": 2.05, "RPBE": 1.91}}}], "result": {"in the perfect crystal": {"carried_in_r²SCAN_by": "Al in place of W, with one W vacancy", "activation_energy_eV": {"r²SCAN": 5.51, "PBEsol": 5.21, "RPBE": 4.92}}, "along [1-10]": {"carried_in_r²SCAN_by": "Al as an interstitial, or on a site beside an interstitial W atom", "activation_energy_eV": {"r²SCAN": 2.27, "PBEsol": 2.2, "RPBE": 2.06}}, "along [11-2]": {"carried_in_r²SCAN_by": "Al as an interstitial, or on a site beside an interstitial W atom", "activation_energy_eV": {"r²SCAN": 2.27, "PBEsol": 2.2, "RPBE": 2.06}}, "segregation_energy_eV_negative_if_bound": {"r²SCAN": -0.44, "PBEsol": -0.31, "RPBE": -0.33}, "easiest_top_over_the_lowest_state_in_the_perfect_crystal_eV": {"r²SCAN": 1.83, "PBEsol": 1.89, "RPBE": 1.73}, "easiest_direction_less_the_perfect_crystal_eV": {"r²SCAN": -3.24, "PBEsol": -3.01, "RPBE": -2.86}, "agreement": "The methods agree on the sign. In r²SCAN, PBEsol and RPBE the activation energy is lower along the boundary. They span 0.38 eV, or 12% of the largest.", "with_the_segregation_energy_counted": {"about": "That difference plus the segregation energy is the change in the activation energy of the flux of Al, while it's dilute and in equilibrium with the perfect crystal. A strongly bound one soon fills its sites, and then gains less.", "easiest_direction_less_the_perfect_crystal_eV": {"r²SCAN": -3.67, "PBEsol": -3.32, "RPBE": -3.19}, "agreement": "The methods agree on the sign. In r²SCAN, PBEsol and RPBE that flux has a lower activation energy along the boundary. They span 0.48 eV, or 13% of the largest."}, "log10_rates": {"about": "The common logarithm of (kT/h) exp(−E/kT), per second, with that activation energy as E. The prefactor is assumed, and entropies and correlation are left out, so it may be off by a few powers of ten.", "at_100_C": {"easiest direction": {"r²SCAN": -17.8, "PBEsol": -16.8, "RPBE": -14.9, "spread": 2.9}, "perfect crystal": {"r²SCAN": -61.5, "PBEsol": -57.5, "RPBE": -53.6, "spread": 7.9}}, "at_400_C": {"easiest direction": {"r²SCAN": -3.8, "PBEsol": -3.3, "RPBE": -2.3, "spread": 1.5}, "perfect crystal": {"r²SCAN": -28.1, "PBEsol": -25.9, "RPBE": -23.7, "spread": 4.4}}}}, "structures": {"of": "Al as an interstitial, or on a site beside an interstitial W atom, at the boundary, relaxed in r²SCAN", "cell_A": [[8.9633, 0.0, 0.0], [4.4816, 7.7624, 0.0], [0.0, 0.0, 28.1601]], "boundary_at_z_A": 14.08, "symbols": "W W W W W W W W W W W W W W W W W W W W W W W W W W W W W W W W W W W W W W W W W W W W W W W W W W W W W W W W W W W W W W W W W W W W W W W W W W W W W W W W W W W W W W W W W W W W W W W W W W W W W W W W W W W W W W W W W W W W W W W W Al", "lowest_form_A": [[0.0, 0.0, 0.0], [4.48, 2.59, 1.24], [2.24, 1.29, 2.0], [2.24, 1.29, 26.16], [4.48, 2.59, 26.92], [2.24, 3.88, 0.0], [6.72, 6.47, 1.24], [4.48, 5.18, 2.0], [4.48, 5.18, 26.16], [6.72, 6.47, 26.92], [4.48, 0.0, 0.0], [8.96, 2.59, 1.24], [6.72, 1.29, 2.0], [6.72, 1.29, 26.16], [8.96, 2.59, 26.92], [6.72, 3.88, 0.0], [11.2, 6.47, 1.24], [8.96, 5.18, 2.0], [8.96, 5.18, 26.16], [11.2, 6.47, 26.92], [0.0, -0.0, 2.88], [4.48, 2.59, 3.84], [2.24, 1.29, 4.72], [0.0, -0.0, 5.63], [4.48, 2.58, 6.53], [2.24, 1.29, 7.45], [0.0, -0.0, 8.38], [4.48, 2.58, 9.2], [2.23, 1.28, 10.16], [0.0, -0.0, 11.16], [4.48, 2.58, 11.74], [2.26, 1.3, 12.81], [0.0, -0.0, 14.08], [2.25, 1.3, 15.34], [4.48, 2.58, 16.42], [-0.0, -0.0, 17.0], [2.22, 1.28, 18.0], [4.48, 2.58, 18.96], [-0.0, -0.0, 19.78], [2.24, 1.29, 20.71], [4.48, 2.58, 21.63], [-0.0, -0.0, 22.53], [2.24, 1.29, 23.44], [4.48, 2.59, 24.32], [0.0, -0.0, 25.28], [2.24, 3.88, 2.88], [6.72, 6.47, 3.85], [4.48, 5.18, 4.72], [2.24, 3.88, 5.62], [6.72, 6.47, 6.56], [4.48, 5.18, 7.45], [2.23, 3.88, 8.37], [6.72, 6.47, 9.29], [4.48, 5.19, 10.16], [2.22, 3.89, 11.1], [6.73, 6.46, 12.06], [4.48, 5.15, 12.82], [2.17, 3.91, 14.08], [4.48, 5.15, 15.34], [6.72, 6.46, 16.1], [2.21, 3.89, 17.06], [4.48, 5.19, 18.0], [6.72, 6.47, 18.87], [2.23, 3.88, 19.79], [4.48, 5.18, 20.71], [6.72, 6.47, 21.6], [2.24, 3.88, 22.54], [4.48, 5.18, 23.44], [6.72, 6.47, 24.32], [2.24, 3.88, 25.28], [4.48, -0.0, 2.88], [8.96, 2.58, 3.84], [6.73, 1.29, 4.72], [4.48, -0.01, 5.62], [8.96, 2.58, 6.56], [6.73, 1.29, 7.45], [4.48, -0.01, 8.37], [8.96, 2.58, 9.29], [6.74, 1.28, 10.16], [4.48, -0.04, 11.1], [8.96, 2.59, 12.06], [6.71, 1.3, 12.82], [4.48, -0.08, 14.08], [6.71, 1.3, 15.34], [8.96, 2.59, 16.1], [4.48, -0.04, 17.06], [6.74, 1.28, 18.0], [8.96, 2.58, 18.87], [4.48, -0.01, 19.79], [6.73, 1.29, 20.71], [8.96, 2.58, 21.6], [4.48, -0.01, 22.54], [6.72, 1.29, 23.44], [8.96, 2.58, 24.32], [4.48, -0.0, 25.28], [6.72, 3.88, 2.88], [11.2, 6.47, 3.84], [8.96, 5.17, 4.72], [6.72, 3.88, 5.62], [11.2, 6.47, 6.56], [8.96, 5.17, 7.46], [6.73, 3.88, 8.37], [11.21, 6.47, 9.29], [8.96, 5.17, 10.18], [6.75, 3.89, 11.1], [11.2, 6.46, 12.06], [8.96, 5.17, 12.82], [6.79, 3.91, 14.08], [8.96, 5.17, 15.34], [11.2, 6.46, 16.1], [6.75, 3.89, 17.06], [8.96, 5.17, 17.98], [11.21, 6.47, 18.87], [6.73, 3.88, 19.79], [8.96, 5.17, 20.7], [11.2, 6.47, 21.6], [6.72, 3.88, 22.54], [8.96, 5.17, 23.44], [11.2, 6.47, 24.31], [6.72, 3.88, 25.28], [4.48, 2.58, 14.08]], "top_of_the_easiest_route_A": [[0.0, 0.0, 0.0], [4.48, 2.59, 1.24], [2.24, 1.29, 2.0], [2.24, 1.29, 26.16], [4.48, 2.59, 26.92], [2.24, 3.88, 0.0], [6.72, 6.47, 1.24], [4.48, 5.18, 2.0], [4.48, 5.18, 26.16], [6.72, 6.47, 26.92], [4.48, 0.0, 0.0], [8.96, 2.59, 1.24], [6.72, 1.29, 2.0], [6.72, 1.29, 26.16], [8.96, 2.59, 26.92], [6.72, 3.88, 0.0], [11.2, 6.47, 1.24], [8.96, 5.18, 2.0], [8.96, 5.18, 26.16], [11.2, 6.47, 26.92], [0.0, -0.0, 2.88], [4.48, 2.59, 3.84], [2.24, 1.29, 4.72], [0.0, -0.0, 5.62], [4.48, 2.59, 6.55], [2.25, 1.29, 7.45], [-0.0, -0.01, 8.36], [4.48, 2.59, 9.27], [2.24, 1.29, 10.15], [0.0, -0.03, 11.1], [4.54, 2.58, 11.94], [2.27, 1.24, 12.78], [-0.01, 0.04, 14.08], [2.27, 1.24, 15.38], [4.54, 2.58, 16.22], [0.0, -0.03, 17.06], [2.24, 1.29, 18.01], [4.48, 2.59, 18.89], [-0.0, -0.01, 19.8], [2.25, 1.29, 20.71], [4.48, 2.59, 21.61], [-0.0, -0.0, 22.54], [2.24, 1.29, 23.44], [4.48, 2.59, 24.32], [0.0, -0.0, 25.28], [2.24, 3.88, 2.88], [6.72, 6.47, 3.84], [4.48, 5.17, 4.72], [2.24, 3.88, 5.63], [6.72, 6.47, 6.55], [4.48, 5.17, 7.46], [2.24, 3.88, 8.38], [6.73, 6.47, 9.28], [4.48, 5.18, 10.17], [2.24, 3.89, 11.21], [6.72, 6.49, 12.03], [4.57, 5.24, 12.8], [0.73, 3.14, 14.08], [4.57, 5.24, 15.36], [6.72, 6.49, 16.13], [2.24, 3.89, 16.95], [4.48, 5.18, 17.99], [6.73, 6.47, 18.89], [2.24, 3.88, 19.78], [4.48, 5.17, 20.7], [6.72, 6.47, 21.61], [2.24, 3.88, 22.53], [4.48, 5.17, 23.44], [6.72, 6.47, 24.32], [2.24, 3.88, 25.28], [4.48, 0.0, 2.88], [8.96, 2.59, 3.84], [6.72, 1.29, 4.72], [4.48, -0.0, 5.62], [8.96, 2.59, 6.54], [6.72, 1.29, 7.45], [4.48, -0.0, 8.37], [8.96, 2.59, 9.22], [6.72, 1.27, 10.15], [4.51, 0.01, 11.11], [8.91, 2.56, 11.8], [6.75, 1.31, 12.81], [4.53, 0.09, 14.08], [6.75, 1.31, 15.35], [8.91, 2.56, 16.36], [4.51, 0.01, 17.05], [6.72, 1.27, 18.01], [8.96, 2.59, 18.94], [4.48, -0.0, 19.79], [6.72, 1.29, 20.71], [8.96, 2.59, 21.62], [4.48, -0.0, 22.54], [6.72, 1.29, 23.44], [8.96, 2.59, 24.32], [4.48, 0.0, 25.28], [6.72, 3.88, 2.88], [11.2, 6.47, 3.84], [8.96, 5.18, 4.72], [6.72, 3.88, 5.62], [11.2, 6.46, 6.55], [8.97, 5.18, 7.45], [6.72, 3.88, 8.36], [11.2, 6.45, 9.3], [8.96, 5.18, 10.16], [6.72, 3.91, 11.08], [11.22, 6.48, 12.08], [8.89, 5.28, 12.8], [6.74, 3.84, 14.08], [8.89, 5.28, 15.36], [11.21, 6.48, 16.08], [6.72, 3.91, 17.08], [8.96, 5.18, 18.0], [11.2, 6.45, 18.86], [6.72, 3.88, 19.8], [8.96, 5.18, 20.71], [11.2, 6.46, 21.61], [6.72, 3.88, 22.54], [8.96, 5.18, 23.44], [11.2, 6.47, 24.32], [6.72, 3.88, 25.28], [3.22, 3.46, 14.08]]}, "run_times": ["search for forms and paths on the learned potential PET-MAD, 17 runs (119 to 129 atoms): 2 to 3,370 s each on 8 vCPUs (AMD EPYC, Intel Xeon).", "search for forms and paths on the learned potential PET-MAD, 3 runs (119 to 121 atoms): 3 to 4,414 s each on 16 vCPUs (AMD EPYC, AMD EPYC 9755).", "force constants on the learned potential PET-MAD, from which DFT's optimiser starts, 9 runs (119 to 121 atoms): 25 to 115 s each on 8 vCPUs (AMD EPYC, Intel Xeon).", "r²SCAN relaxations of forms, paths and saddles in the DFT code, 12 runs (119 to 121 atoms): 11 to 101 s each on one H100.", "r²SCAN single point, with a search for lower electronic states, in the DFT code, 13 runs (119 to 128 atoms): 27 to 50 s each on one H100.", "PBEsol stresses of the perfect crystal, for its lattice, in the DFT code (1 atoms): 4 s on 16 vCPUs (AMD EPYC).", "PBEsol single point, with a search for lower electronic states, in the DFT code, 8 runs (119 to 128 atoms): 13 to 27 s each on one H100.", "RPBE stresses of the perfect crystal, for its lattice, in the DFT code (1 atoms): 5 s on 16 vCPUs (AMD EPYC).", "RPBE single point, with a search for lower electronic states, in the DFT code, 8 runs (119 to 128 atoms): 14 to 27 s each on one H100.", "r²SCAN single point, with a search for lower electronic states, in the DFT code, 2 runs (120 to 128 atoms): 241 to 453 s each on 16 vCPUs (AMD EPYC).", "PBEsol single point, with a search for lower electronic states, in the DFT code, 2 runs (120 to 128 atoms): 88 to 232 s each on 16 vCPUs (AMD EPYC).", "RPBE single point, with a search for lower electronic states, in the DFT code, 2 runs (120 to 128 atoms): 81 to 274 s each on 16 vCPUs (AMD EPYC).", "r²SCAN relaxations of forms, paths and saddles in the DFT code, 5 runs (127 to 128 atoms): 210 to 758 s each on 8 vCPUs (AMD EPYC 9755)."]}